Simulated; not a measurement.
{"formula": "Bi4O3(BO3)2", "space_group": "P2_1/c", "property": "the electronic and static permittivities, Born charges and optical vibrations at Γ", "method": {"name": "the dielectric response, starting from the crystal as relaxed in revPBE", "program": "our DFT code", "run_in": "revPBE", "as_run": ["Our DFT code calculated the response to a field and the vibrations at Γ by perturbation theory in revPBE, for the relaxed crystal."], "by_quantity": ["birefringence: revPBE, of the electrons alone, at long wavelengths; in size", "refractive index: revPBE, of the electrons alone, at long wavelengths"], "in_general": "Perturbation theory gives the electronic permittivity and, except in most magnets, the Born charges. Where it can't take the ground state's functional, another stands in. Harmonic vibrations give the ions' part. Against measurements, r²SCAN's electronic permittivity was typically 5% off (HSE06's 2%), at worst 31% high or 66% low, and the top frequency 3%. Across 120 crystals, r²SCAN's static permittivity was typically 4% off below 20, and 21% above. Our DFT code gives the electrons' response and force constants. A repeat uses VASP. Our own scripts take slopes where runs give only forces or Berry phases, impose symmetry and sum rules, find the modes, and apply Gonze and Lee's formulas."}, "notes": ["Our DFT code calculated the response to a field and the vibrations at Γ by perturbation theory in revPBE, for the relaxed crystal."], "caution": "Some of these results are doubtful; see the notes after them.", "values": {"electronic_permittivity": 5.18, "static_permittivity": null, "refractive_index": 2.275, "birefringence": 0.066, "lowest_optical_vibration_at_Γ_in_cm⁻¹": 22, "highest_vibration_at_Γ_without_the_longitudinal_shift_in_cm⁻¹": 1277, "highest_vibration_at_Γ_with_the_longitudinal_shift_in_cm⁻¹": 1281}, "structure": {"cell": {"a": 11.432, "b": 6.811, "c": 11.391, "beta": 90.16}, "sites": [["Bi", "4e", 0.0086, 0.0834, 0.1553], ["Bi", "4e", 0.1539, 0.5753, 0.0216], ["Bi", "4e", 0.3021, 0.0572, 0.9806], ["Bi", "4e", 0.4976, 0.0129, 0.35], ["B", "4e", 0.2536, 0.2428, 0.7639], ["B", "4e", 0.2738, 0.7273, 0.2436], ["O", "4e", -0.002, 0.6064, 0.8988], ["O", "4e", 0.1134, 0.593, 0.5037], ["O", "4e", 0.157, 0.6805, 0.2175], ["O", "4e", 0.1811, 0.2339, 0.8637], ["O", "4e", 0.2121, 0.1852, 0.1584], ["O", "4e", 0.3107, 0.7387, 0.8574], ["O", "4e", 0.3505, 0.765, 0.6473], ["O", "4e", 0.3667, 0.1744, 0.7808], ["O", "4e", 0.4221, 0.1564, 0.5096]], "relaxed_in": "revPBE", "starting_structure": "a measured one from the Crystallography Open Database"}, "notes_on_the_results": {"notes": ["Electronic permittivity ε∞, with the ions held: 5.01 along b, and from 5.22 to 5.31 in the plane of a and c, with a mean of 5.18. Well below the gap and above the vibrations, the mean gives a refractive index of 2.275, and the birefringence is 0.066.", "Born charges in e, as means over directions, with their range over an element's sites: Bi +4.22 to +4.55, B +2.12 to +2.16, O −2.64 to −2.16.", "The static permittivity is too unsure to count as a result. A polar vibration, at 22 cm⁻¹, is too near zero to tell whether the crystal would distort, since for such a vibration a real frequency under 23 cm⁻¹ can't be told from an imaginary one. As calculated, the static permittivity would be 260 along b, and from 20.5 to 55.7 in the plane of a and c, with a mean of 112. The polar vibrations' mean frequency, weighted by what each adds and taken over inverse squares, is only roughly 25 cm⁻¹.", "Optical vibrations at Γ, without the longitudinal shift, run from 22 to 1277 cm⁻¹, and number 177. The lowest one's kinetic energy is 64% Bi and 32% O, and the highest one's 74% B and 26% O. With the field that a long polar wave brings, the highest frequency in any direction is 1281 cm⁻¹."], "on_the_method": {"caveats": ["The static permittivity is too unsure to count as a result. A polar vibration, at 22 cm⁻¹, is too near zero to tell whether the crystal would distort, since for such a vibration a real frequency under 23 cm⁻¹ can't be told from an imaginary one."]}}, "run_times": {"this_calculation": ["Our DFT code, revPBE DFPT Γ-point phonons, permittivity and Born charges with their ground state (60 atoms, 16 k-points, further k-points of its own for the field's response): 5.8 min on 16 vCPUs (AMD EPYC).", "Our DFT code, revPBE DFPT Γ-point phonons with their ground state (60 atoms, 72 k-points): 23 min on 16 vCPUs (AMD EPYC).", "Together these used 7.7 vCPU-hours."]}}